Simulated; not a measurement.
{"formula": "Ca2SiS8O28", "space_group": "P2_1/c", "property": "spin–orbit splittings at the band edges", "method": {"name": "r²SCAN with spin–orbit coupling", "program": "dft", "known_error": "In our tests on 11 semiconductors with no atom heavier than tellurium, r²SCAN's split-off energies were typically 5% under the measured ones (in Carrier and Wei, arXiv:cond-mat/0403409), while its gaps are usually too narrow, and its spin splittings have had only one test against measurement (Sakano et al., arXiv:1205.3005)."}, "notes": ["The bands, and so the gap, were made self-consistent with spin–orbit coupling, with no atom moved.", "The crystal has an inversion, which with time reversal keeps every level twofold, so no band's spins are split.", "The remaining notes are on the crystal's structure and ground state.", "The gap in r²SCAN is typically 20 to 30% too narrow, by our tests."], "values": {"r²SCAN_gap_without_the_coupling_eV": 6.03, "r²SCAN_gap_with_the_coupling_eV": 6.03, "valence_top_at": "Γ", "conduction_bottom_at": "Γ", "valence_spin_splitting_meV": 0, "valence_spin_splitting_coefficient_α_eV_Å": 0, "conduction_spin_splitting_meV": 0, "conduction_spin_splitting_coefficient_α_eV_Å": 0}, "structure": {"cell": {"a": 6.843, "b": 12.55, "c": 13.236, "beta": 114.05}, "sites": [["Ca", "4e", 0.3667, 0.1294, 0.6597], ["Si", "2a", 0, 0, 0], ["S", "4e", 0.1382, 0.7195, 0.5968], ["S", "4e", 0.1766, 0.525, 0.8938], ["S", "4e", 0.2584, 0.0902, 0.2254], ["S", "4e", 0.2799, 0.1522, 0.94], ["O", "4e", 0.0495, 0.0452, 0.6579], ["O", "4e", 0.0415, 0.189, 0.8561], ["O", "4e", 0.0633, 0.6903, 0.0268], ["O", "4e", 0.0762, 0.0258, 0.1421], ["O", "4e", 0.142, 0.6221, 0.531], ["O", "4e", 0.1998, 0.0899, 0.3277], ["O", "4e", 0.2358, 0.0606, 1.0021], ["O", "4e", 0.2592, 0.0143, 0.5051], ["O", "4e", 0.2421, 0.1998, 0.1929], ["O", "4e", 0.3071, 0.6019, 0.8695], ["O", "4e", 0.3289, 0.7281, 0.6953], ["O", "4e", 0.3731, 0.1167, 0.8678], ["O", "4e", 0.3798, 0.2376, 0.0146], ["O", "4e", 0.4593, 0.0376, 0.2515]], "relaxed_in": "r²SCAN", "starting_structure": "a guess, made by putting other elements into another crystal's structure, and relaxing or resizing it with learned potentials"}, "ground_state": {"method": "r²SCAN", "program": "dft", "energy_above_hull_meV_per_atom": 0, "magnetic_order": "none"}, "notes_on_the_results": {"notes": ["Without the coupling, neither edge is a threefold level that lies clear of the other bands, so no split-off energy is given."]}, "run_times": {"this_property": ["r²SCAN+SOC single point with band energies (78 atoms, 12 k-points, with a search for the band edges over many further k-points): 6.2 min on 16 vCPUs (Intel Xeon)."]}}